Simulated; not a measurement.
{"formula": "LiCaTiF6", "space_group": "Cc", "property": "orbital make-up of the electronic states", "method": {"name": "r²SCAN+U (U = 1.4 eV on Ti), with Löwdin's projections of the states", "program": "our DFT code", "known_error": "In our tests on eleven compounds of Cr to Ni, VASP's U, which acts on other orbitals than our DFT code's, gave the d states 1 to 9 points more of the valence edge, in one made the lowest empty state another band's, and moved the d states' centre up by up to 0.4 eV and the anion's p down by up to 0.6 in the five where those were compared, while another choice of orbitals often changes a share by 10 to 60% of itself."}, "notes": ["Our DFT code projects the states on free atoms' orbitals, made orthogonal by Löwdin's method, and our own script averages over energy, so counts and shares are approximate.", "A shell's centre is the mean energy of the middle 80% of its filled states, over all its element's atoms, and its marks are the means around their 10% and 90% points. Its count includes its share of the bonds, so a formally empty shell has one too.", "What a shell has below the lowest energy that is counted, as in the 2s bands of N, O and F, is left out, so its count can be short.", "Energies are from the valence-band top, and states are counted down to −12 eV. A shell may have gaps between its marks, so its centre is a mean and needn't be a level. Weight in a distant band can pull a mark far out, and the centre too.", "The U lowers the filled states of the shell that it acts on and raises the empty ones, so these figures depend on its size.", "The shares of the highest filled and the lowest empty state are means over any states that are degenerate with them. Those within 0.3 eV can differ, since a flatter band nearby can outweigh that state.", "The rest of the states lies in shells that aren't named, such as most elements' outer s, or in no orbital, as between the atoms. Most metals' empty p shells aren't projected on, so their neighbours' counts and shares take in part of that weight.", "The empty d shell of Ca is projected on for the shares, and not for the counts.", "The d shell of Ca is wide enough to take in part of the neighbours' states, so its weight in the filled states can be too high.", "The remaining notes are on the crystal's structure and ground state.", "In our tests on five chlorides and bromides, the gap in r²SCAN with a U was up to 1.5 eV too narrow. We have tested no fluoride, whose gap may be several eV too narrow.", "r²SCAN+U can choose the wrong magnetic order, or give one to a crystal that really has none.", "A U can give moments to a compound with one d electron that really has none, as it does the metal SrVO₃, and VO₂, whose ions really pair.", "With a U, an order of the d orbitals can distort a crystal far more than it really does."], "caution": "The crystal's structure or ground state is in some doubt; see the notes after the results.", "structure": {"cell": {"a": 5.201, "b": 8.924, "c": 9.792, "beta": 90.18}, "sites": [["Li", "4a", 0, 0.1701, 0], ["Ca", "4a", 0.0108, 0.4993, 0.2499], ["Ti", "4a", 0.0076, 0.1661, 0.5], ["F", "4a", 0.1548, 0.0066, 0.6092], ["F", "4a", 0.1817, 0.323, 0.6129], ["F", "4a", 0.1847, 0.3242, 0.1105], ["F", "4a", 0.328, 0.1723, 0.3884], ["F", "4a", 0.3395, 0.1817, 0.8907], ["F", "4a", 0.3594, 0.4985, 0.3883]], "relaxed_in": "r²SCAN+U (U = 1.4 eV on Ti)", "starting_structure": "a calculated one from the Alexandria database"}, "values": {"filled_shells": {"Ti 3d": {"electrons_per_atom": 1.9, "centre_eV": -3.69, "lower_mark_eV": -6.9, "upper_mark_eV": 0.0}, "F 2p": {"electrons_per_atom": 5.7, "centre_eV": -5.72, "lower_mark_eV": -6.9, "upper_mark_eV": -4.8}}, "shares_within_0.3_eV_of_the_valence_band_top_percent": {"Ti 3d": 84, "F 2p": 14, "the rest": 2}, "shares_within_0.3_eV_of_the_conduction_band_bottom_percent": {"Ti 3d": 89, "F 2p": 9, "Ca 3d": 1, "the rest": 2}, "shares_of_the_highest_filled_state_percent": {"Ti 3d": 85, "F 2p": 13, "Ca 3d": 1, "the rest": 2}, "shares_of_the_lowest_empty_state_percent": {"Ti 3d": 89, "F 2p": 8, "Ca 3d": 1, "the rest": 2}, "other_spins_edge_below_the_valence_band_top_eV": 4.53, "other_spins_edge_above_the_conduction_band_bottom_eV": 0.65, "top_and_bottom_have_opposite_spins": false}, "ground_state": {"method": "r²SCAN+U", "program": "our DFT code", "energy_above_hull_meV_per_atom": 13, "magnetic_order": "ferromagnetic", "kind_of_order_is_decided_in_this_method": false}, "notes_on_the_results": {"notes": ["The remaining notes are on the crystal's structure and ground state.", "The crystal's relaxation began in space group P-31c with 18 atoms in the primitive cell, and didn't keep that symmetry.", "The magnetic order is undecided, since the lowest states are too close to rank with confidence.", "The electrons with a U may settle in several states, and this is the lowest that a search found in this cell."]}, "run_times": {"this_property": ["Our DFT code, r²SCAN+U single point with density of states, 2 runs (18 atoms, 108 k-points, 1,014-point k-mesh for the density of states, spin-polarised): 95 s to 1.8 min each on 16 vCPUs (AMD EPYC).", "Of these, the runs added for the analysis of the shells (methods run: r²SCAN+U) used 29 vCPU-minutes.", "Of these, the runs added for the analysis of the band edges (methods run: r²SCAN+U) used 25 vCPU-minutes.", "A calculation may also rest on runs that weren't added for it."]}}